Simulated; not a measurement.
{"conductor": "RuAl (CsCl type)", "space_group": "Pm-3m (221)", "shape": "a free-standing wire along [111]", "atoms_in_the_bare_cut's_repeat": "Al27Ru27", "nominal_diameter_nm_at_r²SCAN's_lattice": 1.33, "series": ["The wires of RuAl (CsCl type) along [111]", "Conductors' bare wires of about 1.25 nm in diameter"], "about": "The ballistic conductance counts the channels that are open along the current, with the atoms at rest. It's the most that this perfect periodic structure could pass, with ideal contacts, and isn't a resistivity: a real line conducts far less once it's longer than a mean free path, and roughness can scatter its surface's states most.", "method": "Plane-wave PAW DFT in VASP, in r²SCAN, PBEsol and RPBE, at 450 eV, with the datasets Al and Ru_pv, about 11 Å of vacuum and no dipole correction. The structure is r²SCAN's, and in PBEsol and RPBE it's scaled evenly to that method's own bulk volume, without being relaxed again. The self-consistent run, which gives the work function, has a Gaussian smearing of 0.06 eV, and k-points that span 60 Å or more. In its fixed potential we took the bands and their slopes at 39 k-points in r²SCAN, on a mesh that is 3 times as fine near the Fermi level. Our own script then continued each level linearly across its cell of that mesh, found the chemical potential at 300 K, and averaged the number of open channels over the electrons' energies. The bulk's values are calculated likewise, along the same direction. The nominal diameter and cross-section are those of a cylinder that holds the conductor's atoms at the bulk's mean volume for an atom. The excess energy is at 0 K, over as much of the bulk crystal as its atoms make. 1 fΩ m² is 10⁻¹⁵ Ω m², and one quantum is 77.5 µS.", "structure_found_by": "Of the round cuts of about this diameter through the crystal, we took the one that breaks the fewest bonds for its girth and keeps near the formula, by a count of bonds and not by DFT. It keeps r²SCAN's bulk lattice along its axis, in the shortest repeat. PBEsol relaxed all its atoms, both as cut and from a shaken start with no symmetry. The shaken one ended no lower, to within 14 meV, so r²SCAN then relaxed the other. Longer repeats and other packings weren't searched, so it needn't be the lowest form, and a real wire might reconstruct or break up. r²SCAN's relaxation has 0.1 eV of smearing, and k-points that span 40 Å or more. With those it also tried a start with parallel moments and one with mixed signs. The cell is 0.090 eV lower with moments, so it was relaxed again with them, and the other methods start from those. Each method's final run also started from larger moments, whose state is taken, with no further relaxation, if it's over 3 meV lower. Another magnetic order may be lower still.", "tests": "Our sums gave free electrons' exact conductance within 1% in one, two and three dimensions, but they can miscount at a node or a small gap, usually upwards, unless the mesh there is very fine. Several metals' bulk conductances are within about 1% of those that a second code, our DFT code, gave by another method, and CoSi's and CuAl2's within 3%. A finer mesh moved most tested bulks' by at most about 1%. In six wires, of Cu, Ru, Mo, NiAl, CoSi and NbAs, a cutoff of 600 eV, 5 Å more vacuum or denser k-points in the self-consistent run moved r²SCAN's conductance by at most 1.3%, its excess energy by 0.2% and its work function by 0.09 eV (2%). Two other settings matter more. ", "lab_check": "The conductance hasn't been checked against measurements. The work functions missed our check, on 24 clean faces of ten elements, in films of 1.5 nm or more, against Derry, Kern and Worth's recommended values (as arXiv:1902.07811 quotes them). On average r²SCAN's were 0.28 eV (5.9%) off, PBEsol's 0.20 eV (4.2%) and RPBE's 0.41 eV (8.7%), mostly too low, where our mark was 5%. Their changes between faces were 38 to 43% off, against a mark of 35%, though about 89% had the right sign.", "doubts": ["Some of these results are doubtful; see the notes after them."], "results": {"r²SCAN": {"ballistic_conductance_along": {"[111]": {"in_quanta_of_2e2_over_h": 11.1, "per_area_of_the_cross_section_per_fOhm_m2": 0.619, "the_bulk's_per_fOhm_m2": 1.39, "over_the_bulk's": 0.446, "quanta_with_the_chemical_potential_shifted_by_eV": {"-0.2": 8.55, "-0.1": 10.4, "+0.1": 8.34, "+0.2": 9.51}, "percent_in_the_up_spin": 47, "conductivity_over_the_bulk's_if_all_states_had_one_lifetime": 0.188}}, "density_of_states_at_the_chemical_potential_per_eV_and_atom_of_the_conductor": 0.789, "the_bulk's_density_of_states": 0.773, "work_function_eV": 4.65, "excess_energy_eV_per_atom": 0.659, "excess_energy_per_nominal_surface_J_m2": 2.64, "moments_in_the_atoms'_spheres_muB": {"least": -0.02, "most": 0.76, "sum": 9.48}}, "PBEsol": {"lengths_scaled_by": 0.9978, "ballistic_conductance_along": {"[111]": {"in_quanta_of_2e2_over_h": 10.2, "per_area_of_the_cross_section_per_fOhm_m2": 0.574, "the_bulk's_per_fOhm_m2": 1.39, "over_the_bulk's": 0.412, "quanta_with_the_chemical_potential_shifted_by_eV": {"-0.2": 10.2, "-0.1": 10.5, "+0.1": 11.1, "+0.2": 8.24}, "conductivity_over_the_bulk's_if_all_states_had_one_lifetime": 0.134}}, "density_of_states_at_the_chemical_potential_per_eV_and_atom_of_the_conductor": 1.06, "the_bulk's_density_of_states": 0.794, "work_function_eV": 4.68, "excess_energy_eV_per_atom": 0.682, "excess_energy_per_nominal_surface_J_m2": 2.75, "moments_in_the_atoms'_spheres_muB": "none"}, "RPBE": {"lengths_scaled_by": 1.0125, "ballistic_conductance_along": {"[111]": {"in_quanta_of_2e2_over_h": 9.95, "per_area_of_the_cross_section_per_fOhm_m2": 0.542, "the_bulk's_per_fOhm_m2": 1.35, "over_the_bulk's": 0.402, "quanta_with_the_chemical_potential_shifted_by_eV": {"-0.2": 9.71, "-0.1": 10.5, "+0.1": 11.0, "+0.2": 7.81}, "percent_in_the_up_spin": 48, "conductivity_over_the_bulk's_if_all_states_had_one_lifetime": 0.128}}, "density_of_states_at_the_chemical_potential_per_eV_and_atom_of_the_conductor": 1.15, "the_bulk's_density_of_states": 0.855, "work_function_eV": 4.47, "excess_energy_eV_per_atom": 0.572, "excess_energy_per_nominal_surface_J_m2": 2.24, "moments_in_the_atoms'_spheres_muB": {"least": 0.0, "most": 0.06, "sum": 0.86}}}, "agreement_on_the_conductance_per_area": {"[111]": {"range_across_methods_as_percent_of_their_mean": 13, "it_is": "below the bulk's in every method"}}, "inside_the_wire": {"about": "In r²SCAN. The shares of the conductance along [111] weigh each state by its projections on the atoms' spheres, which favour d orbitals.", "a_bond_joins_atoms_of_the_ideal_cut_within_A": 3.1, "percent_of_the_bulk's_bonds_lost": 19, "mean_change_in_a_bond's_length_percent": -1.0, "widest_distance_across_between_nuclei_A": 11.9, "percent_of_atoms_that_lost_a_bond": 56, "percent_of_the_conductance_on_those": 64}, "structure_in_r²SCAN": {"repeat_A": [[5.1668, 0.0, 0.0]], "currents'_directions": {"[111]": [1.0, 0.0, 0.0]}, "atoms_A": [["Ru", 0.0, 5.825, 8.702], ["Al", 2.583, 5.825, 8.703], ["Ru", 1.721, 4.624, 10.783], ["Al", 4.304, 4.624, 10.782], ["Al", 0.862, 7.026, 10.782], ["Ru", 3.446, 7.026, 10.783], ["Ru", 3.444, 3.411, 8.695], ["Al", 0.861, 3.377, 8.676], ["Ru", 1.722, 8.239, 8.695], ["Al", 4.305, 8.273, 8.676], ["Ru", 1.744, 4.625, 6.635], ["Al", 4.327, 4.637, 6.636], ["Ru", 3.423, 7.025, 6.635], ["Al", 0.84, 7.013, 6.636], ["Ru", 0.0, 5.825, 12.876], ["Al", 2.583, 5.825, 12.915], ["Ru", -0.024, 2.233, 10.778], ["Al", 2.559, 2.241, 10.787], ["Ru", 0.024, 9.417, 10.778], ["Al", 2.608, 9.409, 10.787], ["Ru", 3.466, 3.433, 12.856], ["Al", 0.882, 3.429, 12.845], ["Ru", 1.701, 8.217, 12.856], ["Al", 4.284, 8.221, 12.845], ["Ru", -0.028, 2.206, 6.545], ["Al", 2.539, 2.185, 6.643], ["Al", 2.628, 9.465, 6.644], ["Ru", 0.028, 9.444, 6.545], ["Ru", 1.75, 0.946, 8.727], ["Al", 4.35, 1.021, 8.66], ["Ru", 3.417, 10.704, 8.727], ["Al", 0.817, 10.629, 8.66], ["Ru", 0.0, 5.825, 4.508], ["Al", 2.583, 5.825, 4.543], ["Ru", 1.697, 4.567, 14.995], ["Al", 4.265, 4.66, 14.964], ["Ru", 3.47, 7.083, 14.995], ["Ru", 3.53, 3.448, 4.601], ["Al", 0.902, 6.99, 14.964], ["Al", 0.959, 3.468, 4.573], ["Ru", 1.636, 8.202, 4.601], ["Al", 4.208, 8.182, 4.573], ["Ru", 1.719, 0.992, 12.88], ["Al", 4.302, 1.021, 12.862], ["Ru", 3.448, 10.658, 12.88], ["Al", 0.865, 10.629, 12.862], ["Ru", 3.357, -0.116, 10.775], ["Al", 0.762, -0.131, 10.806], ["Ru", 1.81, 11.766, 10.775], ["Al", 4.405, 11.781, 10.806], ["Al", 2.678, 2.227, 14.889], ["Ru", 0.083, 2.259, 14.891], ["Ru", -0.083, 9.391, 14.891], ["Al", 2.489, 9.423, 14.889]], "their_moments_muB": [0.08, 0.0, 0.08, 0.0, 0.0, 0.08, 0.15, -0.01, 0.15, -0.01, 0.22, -0.01, 0.22, -0.01, 0.15, -0.01, 0.22, -0.01, 0.22, -0.01, 0.22, -0.01, 0.22, -0.01, 0.33, -0.02, -0.02, 0.33, 0.33, -0.02, 0.33, -0.02, 0.4, -0.02, 0.33, -0.02, 0.33, 0.77, -0.02, -0.02, 0.77, -0.02, 0.4, -0.02, 0.4, -0.02, 0.77, -0.02, 0.77, -0.02, -0.02, 0.77, 0.77, -0.02]}, "notes_on_the_results": {"doubts": ["It has moments in r²SCAN, unlike the bulk in these runs. r²SCAN tends to overestimate a metal's moments, so they may be too large or spurious.", "The methods differ by over half on the largest moment, which is part of their spread."]}, "run_times": ["r²SCAN relaxation of a bulk crystal, in VASP (2 atoms): 20 s on 16 vCPUs (AMD EPYC).", "r²SCAN bands of a bulk crystal, in VASP (2 atoms): 431 s on 16 vCPUs (Intel Xeon).", "PBEsol relaxation of a bulk crystal, in VASP, 2 runs (2 atoms): 6 to 12 s each on 16 vCPUs (AMD EPYC, Intel Xeon).", "PBEsol bands of a bulk crystal, in VASP (2 atoms): 132 s on 16 vCPUs (Intel Xeon).", "RPBE relaxation of a bulk crystal, in VASP, 2 runs (2 atoms): 7 to 16 s each on 16 vCPUs (AMD EPYC).", "RPBE bands of a bulk crystal, in VASP (2 atoms): 176 s on 16 vCPUs (Intel Xeon).", "PBEsol relaxation of a wire, in VASP, 2 runs (54 atoms): 1,483 to 1,988 s each on 32 vCPUs (AMD EPYC).", "r²SCAN relaxation of a wire, in VASP, 2 runs (54 atoms): 1,932 to 6,151 s each on 32 vCPUs (AMD EPYC).", "r²SCAN single point of a wire, in VASP, 3 runs (54 atoms): 1,891 to 3,246 s each on 32 vCPUs (AMD EPYC).", "r²SCAN bands of a wire, in VASP (54 atoms): 14,386 s on 32 vCPUs (AMD EPYC).", "r²SCAN single point of a bulk crystal, in VASP (2 atoms): 97 s on 16 vCPUs (AMD EPYC).", "PBEsol bands of a wire, in VASP (54 atoms): 6,651 s on 32 vCPUs (AMD EPYC).", "PBEsol single point of a wire, in VASP (54 atoms): 1,086 s on 32 vCPUs (Intel Xeon).", "PBEsol single point of a bulk crystal, in VASP (2 atoms): 22 s on 16 vCPUs (AMD EPYC).", "RPBE bands of a wire, in VASP (54 atoms): 11,896 s on 32 vCPUs (AMD EPYC).", "RPBE single point of a wire, in VASP (54 atoms): 1,893 s on 32 vCPUs (AMD EPYC).", "RPBE single point of a bulk crystal, in VASP (2 atoms): 40 s on 16 vCPUs (Intel Xeon)."]}